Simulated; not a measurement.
{"formula": "CoAl2", "space_group": "P-62m", "property": "optical response and colour of a metal", "method": {"name": "r²SCAN", "program": "dft", "known_error": "In our tests on 21 metals, its reflectance near 633 nm missed the measured one by 4 percentage points in the median, but by 19 to 28 in copper, TiN and AuAl₂, and in an earlier test by 38 in VN."}, "notes": ["The spectrum is that of independent particles, without local fields or spin–orbit coupling. The free electrons' damping isn't calculated, but taken as 0.1 eV. The transitions between bands are smeared by 0.1 eV, and their lifetimes, which would smooth peaks and dips, are left out.", "A reflectance is a flat surface's at normal incidence, and the colour is that of its mirror reflection in daylight. They and ε are means over polarisations. The film is free-standing and has that mean ε, and the sunlight is AM1.5G. The sphere is far smaller than the wavelength, and a value for a range is a mean over photon energy. The dip is the lowest clear local minimum from 390 to 750 nm, and its place is only rough.", "The lowest plasmon is taken as the first energy at which ε₁ rises through zero with an ε₂ under 2, or under 5 if that zero is sharp. The strongest peak of energy loss can lie far higher. Over 8 eV ε₁ often grazes zero, so the plasmon can be many eV wide, and another zero could have counted. Its energy hasn't been tested against measurement.", "The remaining notes are on the crystal's structure and ground state.", "r²SCAN puts the magnetic metals Cr, Fe and Co too low in energy beside many of their compounds, so one that has been made can seem unstable, most of all where that element is among its competing phases."], "caution": "The crystal's structure or ground state is in some doubt; see the notes after the results.", "structure": {"cell": {"a": 6.863, "c": 2.813}, "sites": [["Co", "1a", 0, 0, 0], ["Co", "2d", "1/3", "2/3", 0.5], ["Al", "3f", 0.3782, 0, 0], ["Al", "3g", 0.7196, 0, 0.5]], "relaxed_in": "r²SCAN", "starting_structure": "a calculated one from the Alexandria database"}, "values": {"unscreened_plasma_energy_of_free_electrons_eV": 4.0, "least_unscreened_plasma_energy_over_polarisations_eV": 3.06, "polarisation_of_plasmon_and_onset": "across c", "lowest_plasmon_eV": 18.78, "interband_onset_eV": null, "reflectance_percent": {"450 nm": 46, "550 nm": 43, "633 nm": 46, "650 nm": 47}, "permittivity_at_633_nm": {"ε1": 4.8, "ε2": 16}, "dip_in_reflectance": {"wavelength_nm": 540, "reflectance_percent": 43}, "interband_ε2": {"0.5 eV": 74, "0.75 eV": 39, "1 eV": 23, "1.25 eV": 19, "1.5 eV": 16, "2 eV": 15, "3 eV": 16, "5 eV": 16}, "colour_CIELAB": {"L*": 72, "a*": 2, "b*": -2, "C*": 3}, "sunlight_absorbed_by_an_opaque_piece_percent": 48, "daylight_through_a_10_nm_film_percent": 29, "width_of_hyperbolic_range_eV": 0.0, "absorption_of_a_small_sphere_in_water_um2_per_um3": {"400 to 700 nm": 11, "700 to 1350 nm": 5.8}, "mean_interband_ε2_from_800_to_2500_nm": 31}, "ground_state": {"method": "r²SCAN", "program": "dft", "energy_above_hull_meV_per_atom": 106, "magnetic_order": "none"}, "notes_on_the_results": {"notes": ["The free electrons' plasma energy is 4.00 eV (4.4 across c and 3.1 along c). The plasmon is given for light polarised across c, where the crystal conducts best. That polarisation's ε₁ first rises through zero at 1.66 eV, but with an ε₂ of 16 that is too damped to count as a plasmon. The lowest zero that is sharp, or has little loss, is the plasmon at 18.78 eV.", "Up to 8 eV, the mean ε₂ of the transitions between bands has local peaks of 73 at 0.5 eV and 23 at 4.8 eV. For light polarised across c, the ε₂ of the transitions between bands is already over 1 at 0.3 eV, the lowest energy that is looked at, so no onset is given. A clear window, in which it stays under 1 just above the plasmon, is looked for only where the plasmon lies under 5 eV.", "At 633 nm, depending on the polarisation, it reflects 45% across c and 47% along c, a contrast of 3 points by the unrounded values.", "Between 0.5 and 5 eV, a small sphere of it in water absorbs with its most prominent peak at 4.48 eV, where its cross-section for each volume is 26 μm² per μm³ and ε is 3.3 + 15i for the polarisation that absorbs most. The sphere's plasmon needs ε₁ near −3.5 and a small ε₂.", "From 0.61 eV to 1.65 eV, ε₁ is negative for one polarisation and positive for another, and that is the widest of several such stretches. But to count as hyperbolic it has to be larger in size than ε₂ in both, and no such range is 0.05 eV wide. Within that stretch it comes nearest at 0.94 eV, where ε is −25 + 33i across c and 11 + 14i along c.", "The remaining notes are on the crystal's structure and ground state.", "Another structure of this formula, one from Alexandria in space group Fd-3m, lies 60 meV per atom below the crystal."]}, "run_times": {"this_property": ["r²SCAN single point with independent-particle optics (9 atoms, 735 k-points, 88 bands, k·p interpolation between the k-points): 2.0 min on 4 vCPUs (Intel Xeon)."]}}